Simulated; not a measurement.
{"material": "amorphous As₂₇Te₆₅S₈", "family": "selector and phase-change alloys", "design": {"base": "Te", "second": "As", "second_percent": 27, "third": "S", "third_percent": 8, "fourth": null, "fourth_percent": 0}, "nominal_atomic_percent": {"As": 27.0, "S": 8.0, "Te": 65.0}, "method": "One cell of this glass, which learned potentials quenched from the melt and DFT then relaxed. One cell's values scatter about the glass's. The melts were cooled under a load, which was chosen to bring six trial glasses near their measured densities. So fast a quench leaves more disorder than a real glass has, and the composition may really crystallise or unmix. VASP then calculated the cells in r²SCAN+rVV10 at one k-point, without spin. A cell counts as relaxed if no force is over 0.15 eV/Å. A learned potential proposes how the ions follow a strain or a field, and directions in which it slides are pinned. That can leave one cell's modulus a fifth too high. The moduli are Voigt's averages, an upper bound. Neighbours are counted within 0.4 Å of the sum of their covalent radii but not across four-membered rings, and their means are over the atoms. The mean bond length averages each kind of bond's median. The formation energy is from the elements' crystals and molecules, whose runs had their own cutoff and k-meshes, with no correction. The electrons' responses are plain r²SCAN's. The spectrum is of independent electrons on a finer mesh, with the empty bands raised by HSE06's shift. Tauc's line is fitted where α is 100,000 to 400,000 per cm. The index is at 1550 nm, from that spectrum alone. The index leaves out the defects' absorption, below the Tauc gap or under 0.25 eV in r²SCAN. A nearly gapless cell's index can be a fifth from the others'.", "check_against_measurements": {"summary": "Against measurements on chalcogenide films and glasses, this method's mean error, and its root-mean-square error in a change, were: density 3% low and 4% (32 cases, and 1 with no value); Young's modulus 14% low and 20% (32 cases); index 7% high and 11% (18 cases); dielectric constant κ 4% high and 24% (8 cases, and 2 with no value); Tauc gap 22% low and 29% (27 cases). Over amorphous materials of all sorts, they were 1% high and 2% for 50 bond lengths, and 1% high and 13% for 53 coordination numbers. Between like materials the Tauc gap did no better than predicting no change. There were too few cases to judge dielectric constant κ. No formation energy or thermal conductivity was compared.", "properties": {"density": {"bar": "met", "least_change_taken_as_resolved": "10%"}, "Young's modulus": {"bar": "missed, with an error in a change of 20%, against a bar of 13% and 44% for predicting no change", "least_change_taken_as_resolved": "22%"}, "refractive index": {"bar": "missed, with an error in a change of 11%, against a bar of 3.5% and 22% for predicting no change", "least_change_taken_as_resolved": "13%"}, "mean bond length": {"bar": "missed, with an error in a change of 2.7% among films, against a bar of 2% and 22% for predicting no change", "least_change_taken_as_resolved": "4%"}, "mean coordination number": {"bar": "missed, with an error in a change of 13% (15% among films), against a bar of 10% and 69% for predicting no change", "least_change_taken_as_resolved": "17%"}}, "failed": {"Tauc gap, between like materials": "an error in a change of 29%, against a bar of 9% and 24% for predicting no change"}}, "atoms_in_the_cell": {"As": 26, "S": 8, "Te": 63}, "density_g_per_cm3": 5.299, "youngs_modulus_gpa": 18.799, "mean_coordination": 2.392, "mean_bond_length_angstrom": 2.678, "formation_energy_ev_per_atom": 0.095, "refractive_index": 4.495, "tauc_gap_ev": 0.691, "bulk_modulus_gpa": 15.665, "shear_modulus_gpa": 7.23, "hse06_gap_between_levels_at_gamma_ev": 0.29, "failures": ["It gave no response to a field. Its gap in r²SCAN is under 0.25 eV, which is too narrow for a finite field."], "structure_from_the_learned_potential": {"cubic_cell_side_angstrom": 14.584, "positions_angstrom": {"As": [[2.422, 8.327, 6.32], [7.933, 8.373, 0.657], [1.811, 10.271, 7.741], [10.49, 3.634, 6.268], [5.094, 13.433, 5.118], [12.497, 12.044, 6.027], [1.518, 6.2, 9.527], [7.885, 1.696, 6.234], [14.073, 9.492, 8.174], [2.207, 1.528, 14.508], [5.77, 0.497, 1.497], [0.292, 9.248, 10.552], [4.105, 12.804, 14.035], [13.625, 8.216, 0.108], [12.49, 1.63, 13.615], [8.21, 8.5, 10.828], [4.609, 7.789, 0.554], [13.461, 11.006, 2.484], [8.944, 5.872, 3.676], [10.795, 8.621, 8.402], [5.723, 5.347, 4.159], [6.284, 0.181, 9.707], [7.733, 0.318, 3.028], [7.693, 12.031, 1.356], [7.163, 12.693, 8.716], [6.475, 13.448, 14.362]], "S": [[2.367, 8.844, 9.764], [8.526, 8.487, 8.604], [6.195, 8.519, 13.675], [0.001, 7.014, 11.006], [7.022, 2.161, 4.179], [8.262, 3.903, 6.658], [12.314, 9.895, 0.908], [7.278, 13.357, 4.582]], "Te": [[1.806, 4.692, 4.641], [4.857, 4.775, 13.492], [8.599, 2.448, 0.155], [5.283, 10.849, 5.679], [2.463, 2.9, 8.32], [3.547, 3.382, 1.249], [4.763, 11.682, 8.336], [3.938, 0.577, 12.791], [2.383, 0.156, 9.759], [9.692, 6.645, 14.296], [9.05, 10.571, 14.24], [14.285, 6.774, 2.191], [13.295, 12.087, 8.548], [13.064, 3.18, 3.376], [11.618, 6.103, 8.596], [10.411, 2.554, 3.779], [8.628, 1.194, 10.366], [12.006, 3.883, 0.312], [5.202, 8.171, 8.049], [0.404, 6.843, 7.19], [4.301, 11.255, 11.902], [11.344, 9.354, 10.901], [11.278, 6.044, 5.624], [7.016, 5.305, 1.815], [14.043, 0.404, 6.199], [1.239, 9.526, 13.934], [11.714, 12.951, 2.727], [1.848, 12.192, 11.04], [9.743, 10.389, 4.227], [0.132, 3.831, 9.453], [12.534, 9.533, 4.695], [7.74, 11.724, 11.112], [7.214, 7.37, 4.981], [6.12, 4.441, 9.579], [5.587, 8.014, 10.756], [10.224, 0.305, 14.211], [10.447, 12.095, 10.277], [11.671, 6.402, 11.509], [0.184, 12.732, 0.094], [13.826, 0.088, 1.88], [2.752, 7.051, 13.461], [8.897, 5.912, 11.464], [13.856, 3.156, 6.092], [11.603, 2.885, 11.443], [1.034, 9.178, 4.244], [3.862, 13.721, 2.75], [3.751, 3.817, 11.073], [6.173, 10.252, 2.621], [7.195, 2.662, 12.255], [2.623, 2.154, 3.733], [4.578, 5.482, 7.538], [12.475, 12.304, 13.009], [0.066, 4.85, 0.047], [10.4, 7.613, 2.388], [2.037, 14.315, 6.931], [5.55, 1.321, 7.425], [13.967, 14.128, 11.454], [3.626, 10.131, 1.334], [3.512, 6.491, 3.351], [1.047, 2.865, 12.532], [9.94, 11.847, 6.603], [1.253, 11.821, 5.334], [12.31, 0.832, 9.686]]}}, "structure_relaxed_by_dft": {"cubic_cell_side_angstrom": 14.751, "positions_angstrom": {"As": [[2.571, 8.592, 6.19], [8.012, 8.527, 0.687], [1.804, 10.574, 7.524], [10.625, 3.642, 6.447], [5.16, 13.689, 5.247], [12.321, 12.222, 6.119], [1.903, 6.7, 9.617], [7.96, 1.714, 6.34], [14.308, 9.664, 8.135], [2.189, 1.503, 14.411], [5.765, 0.489, 1.575], [0.324, 9.471, 10.552], [4.156, 12.974, 14.218], [13.907, 8.302, 0.152], [12.461, 1.551, 13.74], [8.351, 8.494, 11.001], [4.683, 7.793, 0.505], [13.488, 11.053, 2.714], [9.101, 5.981, 3.761], [10.867, 8.657, 8.575], [5.91, 5.307, 4.205], [6.397, 0.234, 9.963], [7.756, 0.366, 3.115], [7.823, 12.202, 1.414], [7.209, 12.883, 8.98], [6.547, 13.618, 14.595]], "S": [[2.459, 9.023, 9.855], [8.598, 8.379, 8.786], [6.32, 8.543, 13.844], [0.112, 7.212, 10.897], [6.906, 2.098, 4.346], [8.374, 3.916, 6.716], [12.581, 9.946, 0.98], [7.286, 13.458, 4.559]], "Te": [[2.047, 4.433, 4.854], [4.936, 4.834, 13.724], [8.694, 2.39, 0.228], [5.333, 11.112, 5.914], [2.548, 3.039, 8.579], [3.421, 3.413, 1.069], [4.825, 11.775, 8.579], [4.099, 0.55, 12.905], [2.515, 0.18, 9.864], [9.87, 6.8, 14.586], [9.194, 10.706, 14.478], [14.494, 6.687, 2.109], [13.407, 12.137, 8.537], [13.269, 3.192, 3.433], [11.831, 6.192, 8.737], [10.577, 2.663, 3.926], [8.725, 1.319, 10.569], [11.907, 3.826, 0.239], [5.218, 8.253, 8.175], [0.817, 6.861, 7.177], [4.317, 11.345, 12.135], [11.528, 9.361, 11.054], [11.375, 6.083, 5.814], [7.227, 5.366, 1.865], [14.245, 0.389, 6.441], [1.337, 9.665, 14.124], [11.691, 12.982, 2.58], [1.948, 12.358, 11.128], [9.697, 10.383, 4.424], [0.222, 4.107, 9.456], [12.425, 9.711, 4.861], [7.867, 11.896, 11.329], [7.28, 7.381, 5.078], [6.151, 4.613, 9.706], [5.707, 8.082, 10.877], [10.226, 0.209, 14.303], [10.565, 12.14, 10.365], [11.936, 6.512, 11.684], [0.163, 13.07, 14.537], [13.842, 14.612, 1.857], [2.78, 7.235, 13.557], [9.161, 5.958, 11.755], [13.976, 3.137, 6.193], [11.694, 2.881, 11.606], [1.063, 9.292, 4.12], [3.915, 13.894, 2.885], [3.828, 3.72, 11.28], [6.292, 10.448, 2.65], [7.353, 2.843, 12.47], [1.921, 2.124, 3.265], [4.623, 5.499, 7.658], [12.536, 12.568, 12.891], [14.615, 4.771, 0.003], [10.542, 7.783, 2.523], [2.124, 14.507, 7.049], [5.691, 1.359, 7.662], [14.131, 14.462, 11.464], [3.792, 10.194, 1.288], [3.573, 6.295, 3.456], [1.07, 2.906, 12.399], [9.821, 11.983, 6.804], [1.142, 11.918, 5.271], [12.572, 1.026, 9.632]]}}, "run_times": ["melt and quench on a learned NEP in LAMMPS, and an anneal on PET-MAD-S 1.6, 6 runs (97 to 103 atoms): 1,180 to 1,270 s each on 4 vCPUs (AMD EPYC).", "r²SCAN+rVV10 relaxation in VASP, 6 runs (97 to 103 atoms): 954 to 5,790 s each on 16 vCPUs (AMD EPYC, Intel Xeon).", "r²SCAN response to a field in VASP, with no result, 3 runs: 118 to 137 s each on 16 vCPUs (AMD EPYC).", "r²SCAN+rVV10 elastic constants in VASP, 6 runs (97 to 103 atoms): 1,083 to 2,524 s each on 16 vCPUs (AMD EPYC, Intel Xeon).", "HSE06 levels in VASP, 4 runs (97 to 103 atoms): 234 to 355 s each on 16 vCPUs (AMD EPYC, Intel Xeon).", "r²SCAN optical spectrum in VASP, 4 runs (97 to 103 atoms): 612 to 881 s each on 16 vCPUs (AMD EPYC, Intel Xeon).", "r²SCAN response to a field in VASP (103 atoms): 3,242 s on 16 vCPUs (AMD EPYC).", "r²SCAN+rVV10 force constants in VASP (103 atoms): 845 s on 16 vCPUs (AMD EPYC)."]}